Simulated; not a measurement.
{"property": "capture of carriers at a defect's level", "host": "α-quartz SiO₂", "formula": "SiO2", "space_group": "P3_221", "defect": "F on a site of O next to an interstitial H", "symbol": "F_O–H_i", "level": "(+1/0)", "series": ["Capture at the levels of F_O–H_i in α-quartz SiO₂", "Capture at the (+1/0) level of F_O in α-quartz SiO₂, alone and with a neighbouring defect", "Capture at the (+1/0) level of H_i in α-quartz SiO₂, alone and with a neighbouring defect"], "method": "Every value is calculated by DFT, and not measured, in our plane-wave PAW DFT code. Each is under its method's name: the screened hybrid HSE06; DD-r²SCAN, which is r²SCAN with a share of 1/ε∞ = 0.417 of unscreened exact exchange; the middle-range hybrid HISS; or plain r²SCAN, whose gap is too narrow. The cell has 144 sites, on r²SCAN's lattice, with one mean-value k-point and smooth cutoffs centred on 510 eV (HSE06 and HISS) and 570 eV (DD-r²SCAN and r²SCAN). Each charge's start came from a search of many sites, shapes and spins in r²SCAN and HSE06, on an earlier build. HSE06 relaxed those starts. To find two states that a downhill path joins, one charge's structure is then given the other charge and relaxed. Each method relaxed both states at those spins, and followed each along the line through the minima, with closed shells kept unpolarised. Lower electronic states were searched for at both minima's structures, and not at the other points. The points take a looser SCF tolerance than the default, which moved a test's energy by under 0.2 meV. Where the carrier leaves its orbital on the defect, the difference of the two curves is extended as a straight line. Levels have Kumagai and Oba's correction (Phys. Rev. B 89, 195205), and count from that method's own band edges. The ions beyond the cell are added, as a second vibration that a point charge displaces, to the relaxation energies, Huang–Rhys factors, light, barriers and cross-sections. Cross-sections follow Alkauskas, Yan and Van de Walle (Phys. Rev. B 90, 075202), on each method's anharmonic curves. All take HSE06's electron–phonon coupling with the bands within 26 meV of the edge, uncorrected for the cell's charge, and a point charge's Sommerfeld factor at HSE06's harmonic mean mass. That analysis is by our own code. There is no spin–orbit coupling, dispersion term, vibrational entropy or narrowing of the gap by vibrations.", "lab_check": {"result": "This kind missed most of the marks that were set before it was compared with measurements. Only its levels passed. The figures are HSE06's, mostly for Si, Ge and GaN, and no gate oxide or silicon nitride was checked.", "levels": "Passed in HSE06 and DD-r²SCAN, and missed in the other two. 55 of 57 were found, and missed by 0.13 eV on average (10% of the gap), and by up to 0.67. DD-r²SCAN's missed by 0.13, HISS's by 0.18 and r²SCAN's by 0.28. Differences within a host missed by 0.14 eV, which is 90% of their mean size, though those over 0.2 eV had the right sign in 93% of pairs. The only three in oxides (Ga₂O₃ and ZnO) were all about 0.4 eV too shallow (34 to 71% of their depth). HSE06's gaps of GaN and AlN are 8% too narrow, and the other hybrids' 5 to 16% too wide. Oxides' gaps may be further off.", "relaxation_energies": "Missed. 20 were too large by 0.17 eV on average (53% of the measured mean), as an offset and not a factor, and the other hybrids' were larger still. In GaN about 0.07 eV of that comes from how the measured ones are defined. Changes within a host were good to 28%, and those over 0.1 eV had the right sign in 96% of pairs. Ten phonon energies were 37% too low, largely as they leave out the ions beyond the cell.", "light": "Missed. All 16 energies were too low, by 0.45 eV on average (17%; DD-r²SCAN's missed by 12% and HISS's by 11%) and by up to 1.3 in ZnO, though changes over 0.2 eV within a host all had the right sign. Ten widths in GaN were within 11% on average, but their order was unreliable.", "cross_sections": "Missed badly. 30 of 44 got a value. The 16 that release under three times their relaxation energy were off by a median factor of 10, and by up to 10⁵. The other 14 were off by a median factor of about 6,000, and by up to 10¹⁰ or more, nearly all too low, as were all 7 at attractive centres.", "barriers": "Missed. The cross-sections' own had a value for only 11, which missed by 0.02 eV on average, or as much as their size. Of the 16 classical barriers on the curves, 8 were under 0.1 eV, and the rest were 0.12 to 2.3 eV. So a high barrier or a small cross-section here doesn't show that the real capture is slow."}, "known_error": "A random sample, of 69 levels of 25 defects, was repeated in HSE06 in a cell about twice as large, at one k-point. In gaps over 2 eV the levels moved by 0.3% of the gap on average, the relaxation energies by 1.5% of their mean and the barriers by 5% of theirs. In narrower gaps those were 1.3%, 7% and 27%, the last mostly in a few cases. Cross-sections typically moved under twofold, but at worst by over 10⁵ (in Ge). By the later, fuller set of those repeats, about one in nine distances between the minima, and one in seven Huang–Rhys factors, moved by 10% or more. Searching 26 crossings in all coordinates changed their barriers by about 20% of their mean, and lowered 5 by over 0.1 eV. In a small cell, VASP's HSE06 repeated 172 sums of the two relaxation energies to 0.3% of their mean in the wider gaps, and to 0.5% in the narrower. In one more it ended in another electronic state, and was 55% higher. A barrier that rests on an extended curve is rough. Searching 61 defects again, with three times the random moves, found a lower state at 7 of their 183 stable charges (4%).", "definitions": "Q is the mass-weighted distance along the straight line from the higher charge's minimum (x = 0) to the lower's (x = 1). A charge's relaxation energy is its energy at the other's structure above its own minimum. Its phonon energy is from the cell's curvature along Q about that minimum, and its Huang–Rhys factor counts the phonons in its relaxation. A barrier on the curves is the least classical energy at which the two states meet, with the carrier at its band's edge. Tunnelling or a crossing off the line can make a real activation energy far lower, and a repulsive centre's field adds to it. Marcus's is (released − λ)²/4λ, for the mean relaxation energy λ, where the two are within twofold. A capture is inverted if it releases more than the final charge's relaxation energy. Light's energies are vertical ones, between the level and that band's edge. They're given where they lie in the gap and both charges keep the carrier on the defect, and don't show that it glows. A width is at half height, for a Gaussian. It takes one vibration along the line for all those in the cell, and so is narrower than they would give wherever soft and stiff ones both take part. A cross-section is for direct capture by many phonons alone, into one final structure, and is the coefficient over √(3kT/m), with the density-of-states mass. It leaves out capture through excited or hydrogen-like states, other vibrations, Auger capture and light, so a real one can be far larger. The carrier is taken to be in its band, though many oxides trap holes by themselves. A host's atom between the sites, with an empty site beside it, has sometimes just swung aside by about 1 Å, with its bonds whole. A small v is a vacancy.", "notes_with_values_in_HSE06_unless_they_name_another_method": ["Some of these results are doubtful; see the notes after them."], "band_gap_eV": {"HSE06": 7.82, "DD-r²SCAN": 10.58, "HISS": 8.97, "r²SCAN": 6.61}, "level_above_valence_band_eV": {"HSE06": 1.19, "DD-r²SCAN": 2.91, "HISS": 1.88, "r²SCAN": 0.43}, "distance_between_the_minima_u½Å": {"HSE06": 5.58, "DD-r²SCAN": 5.63, "HISS": 5.58, "r²SCAN": 5.55}, "longest_move_of_an_atom_Å": {"HSE06": 0.74, "DD-r²SCAN": 0.77, "HISS": 0.78, "r²SCAN": 0.72}, "part_of_each_relaxation_energy_from_ions_beyond_the_cell_eV": 0.33, "states": [{"charge": 1, "net_spin_μB": 1, "structure_in_HSE06": "One F lies on a 2-fold site of O, with 2 Si at 1.73 to 1.79 Å. One H lies between the sites, with 1 Si at 1.98 Å and 4 O at 2.25 to 2.34 Å. Those two atoms are 3.77 Å apart.", "relaxation_is_a_rough_one_from_an_extended_curve_in": "HSE06, HISS and r²SCAN", "relaxation_energy_eV": {"HSE06": 1.84, "DD-r²SCAN": 2.46, "HISS": 2.42, "r²SCAN": 1.98}, "phonon_energy_meV": {"HSE06": 46, "DD-r²SCAN": 51, "HISS": 50, "r²SCAN": 43}, "Huang_Rhys_factor": {"HSE06": 36.0, "DD-r²SCAN": 44.0, "HISS": 44.0, "r²SCAN": 41.0}}, {"charge": 0, "net_spin_μB": 0, "structure_in_HSE06": "One F lies 0.33 Å from a 2-fold site of O, with 1 Si at 1.58 Å. One H lies between the sites, with 1 Si at 1.44 Å. Those two atoms are 4.30 Å apart.", "relaxation_energy_eV": {"HSE06": 4.0, "DD-r²SCAN": 4.46, "HISS": 4.47, "r²SCAN": 3.79}, "phonon_energy_meV": {"HSE06": 47, "DD-r²SCAN": 52, "HISS": 53, "r²SCAN": 45}, "Huang_Rhys_factor": {"HSE06": 81.0, "DD-r²SCAN": 82.0, "HISS": 81.0, "r²SCAN": 80.0}}], "electron_capture": {"reaction": "F_O–H_i(+1) + e⁻ → F_O–H_i(0)", "centre": "attractive", "energy_released_eV": {"HSE06": 6.63, "DD-r²SCAN": 7.67, "HISS": 7.09, "r²SCAN": 6.17}, "barrier_on_the_curves_eV": {"DD-r²SCAN": "over 2.5"}, "Marcus's_barrier_eV": {"DD-r²SCAN": 1.29, "HISS": 0.96, "r²SCAN": 0.93}, "emitted_light_eV": {"HSE06": 2.63, "DD-r²SCAN": 3.21, "HISS": 2.62, "r²SCAN": 2.38}, "its_width_at_0_K_eV": {"HSE06": 0.67, "DD-r²SCAN": 0.67, "HISS": 0.67, "r²SCAN": 0.67}, "absorbed_light_that_frees_the_carrier_eV": {"DD-r²SCAN": 10.13}, "doubts_on_the_cross_section": "An attractive centre often captures much faster through its hydrogen-like states.", "direct_multiphonon_cross_section_at_300_K_cm²": {"HSE06": 2.3e-23, "DD-r²SCAN": "under 1e-24", "HISS": 1.9e-23, "r²SCAN": 6.8e-22}, "in_HSE06": {"coupling_eV_per_u½Å": 0.15, "coupling_taken_at": "F_O–H_i(+1)", "Sommerfeld_factor_at_300_K": 25.0, "coefficient_at_300_K_cm³_per_s": 3.9e-16, "cross_section_cm²": {"150 K": 1.3e-23, "450 K": 7.9e-23}, "its_activation_energy_near_300_K_eV": 0.05}}, "hole_capture": {"reaction": "F_O–H_i(0) + h⁺ → F_O–H_i(+1)", "centre": "neutral", "energy_released_eV": {"HSE06": 1.19, "DD-r²SCAN": 2.91, "HISS": 1.88, "r²SCAN": 0.43}, "barrier_rests_on_an_extended_curve_in": "HSE06, DD-r²SCAN, HISS and r²SCAN", "barrier_on_the_curves_eV": {"DD-r²SCAN": 0.06, "HISS": 0.06}, "Marcus's_barrier_eV": {"DD-r²SCAN": 0.02, "HISS": 0.18, "r²SCAN": 0.52}, "emitted_light_eV": {"DD-r²SCAN": 0.45}, "absorbed_light_that_frees_the_carrier_eV": {"HSE06": 5.19, "DD-r²SCAN": 7.37, "HISS": 6.35, "r²SCAN": 4.23}, "doubts_on_the_cross_section": "The coupling along the line is very weak, as it is where symmetry forbids it, so other vibrations, or a band just past the edge, may carry the capture.", "direct_multiphonon_cross_section_at_300_K_cm²": {"HSE06": 2.8e-17, "DD-r²SCAN": 3.1e-16, "HISS": 2e-16, "r²SCAN": 3.1e-23}, "its_range_among_the_hybrids_in_decades": 1.0, "in_HSE06": {"coupling_eV_per_u½Å": 0.0029, "coupling_taken_at": "F_O–H_i(+1)", "Sommerfeld_factor_at_300_K": 1.0, "coefficient_at_300_K_cm³_per_s": 1.6e-10, "cross_section_cm²": {"150 K": 1.6e-17, "450 K": 4.8e-17}, "its_activation_energy_near_300_K_eV": 0.03}}, "agreement_between_methods": {"the_level_lies": {"in the gap's lower half": "HSE06, DD-r²SCAN, HISS and r²SCAN"}, "the_lower_barrier_on_the_curves_is": {"the hole's": "HSE06, DD-r²SCAN, HISS and r²SCAN"}, "the_electron's_capture_is": {"inverted": "HSE06, DD-r²SCAN, HISS and r²SCAN"}, "the_hole's_capture_is": {"not inverted": "HSE06, HISS and r²SCAN", "inverted": "DD-r²SCAN"}, "range_of_λ_among_the_hybrids_as_percent_of_its_mean": 16}, "atoms_in_HSE06": {"orbital_that_takes_the_carrier": "By Löwdin's projections at x = 0.43 and one k-point, which can make like atoms differ, it has 54% on H1 (mostly s), 13% on Si2 (mostly p), 8% on O1 (mostly p), 8% on O2 (mostly p) and 6% on O4 (mostly p), and 0% on the half of the atoms that is furthest from the defect.", "bonds_and_near_distances_that_change_most_Å_from_+1_to_0": ["Si2–F1 1.791 → 2.864", "Si2–H1 1.985 → 1.442", "Si1–F1 1.730 → 1.576", "Si2–O4 1.584 → 1.623", "Si2–O2 1.589 → 1.626", "Si3–O1 1.623 → 1.591"], "columns": "atom | place at x = 0, in Å from the defect's middle | move to x = 1, in Å | moments at x = 0 and 1, in μB | Bader charges likewise", "nearest_atoms": ["F1 | 1.64 0.47 0.79 | 0.31 0.19 0.06 | 0.00 0.00 | -0.90 -0.87", "H1 | -1.64 -0.47 -0.79 | -0.05 -0.18 -0.21 | 0.54 0.00 | 0.01 -0.70", "Si1 | 2.79 -0.10 1.95 | 0.06 0.03 -0.03 | 0.00 0.00 | 3.35 3.36", "Si2 | 0.07 0.13 0.01 | -0.59 -0.25 -0.36 | 0.11 0.00 | 3.31 3.23", "O1 | 0.54 -0.98 -1.00 | 0.18 0.03 0.10 | 0.06 0.00 | -1.67 -1.68", "O2 | -0.69 -0.28 1.34 | -0.04 0.01 -0.09 | 0.06 0.00 | -1.66 -1.67", "O3 | -2.69 -2.71 -0.58 | -0.05 -0.06 -0.05 | 0.02 0.00 | -1.68 -1.68", "O4 | -0.22 1.56 -0.62 | -0.18 -0.11 -0.14 | 0.04 0.00 | -1.66 -1.67", "Si3 | 1.40 -2.14 -1.75 | 0.06 0.03 0.04 | 0.01 0.00 | 3.35 3.35"]}, "curves_in_HSE06": {"columns": "x | Q in u½Å | the cell's energy in eV above its own minimum, of F_O–H_i(+1) | of F_O–H_i(0). Brackets mark a point that the curve leaves out, as one charge's electrons are changing their state there or before it, and a dash one that wasn't obtained.", "points": ["-0.40 | -2.22 | 2.684 | 8.114", "-0.24 | -1.31 | 0.624 | 5.423", "-0.19 | -1.03 | 0.344 | 4.923", "0.00 | 0.00 | 0.000 | 3.668", "0.14 | 0.80 | 0.098 | 2.987", "0.29 | 1.59 | 0.289 | 2.358", "0.43 | 2.39 | 0.493 | 1.726", "0.57 | 3.19 | 0.689 | 1.105", "0.71 | 3.99 | 0.899 | 0.552", "0.86 | 4.78 | 1.134 | 0.153", "1.00 | 5.58 | (1.358) | 0.000", "1.14 | 6.36 | (1.653) | 0.173", "1.26 | 7.02 | (2.102) | 0.618", "1.38 | 7.71 | – | 1.416", "1.51 | 8.40 | – | 2.616"]}, "host_crystal": {"primitive_cell_Å": ["4.9192 0.0000 0.0000", "-2.4596 4.2602 0.0000", "0.0000 0.0000 5.4160"], "supercell_matrix": [[-2, 1, 0], [-2, -3, 0], [2, 1, 2]], "nearest_image_Å": 13, "means_over_directions_in_r²SCAN": {"optical_permittivity": 2.4, "static_permittivity": 4.5, "mean_longitudinal_optical_phonon_meV": 124}, "masses_of_one_band_and_valley_in_HSE06": {"electron": {"density_of_states": 0.49, "harmonic_mean": 0.49}, "hole": {"density_of_states": 4.2, "harmonic_mean": 3.0}}}, "notes_on_the_results": {"notes_with_values_in_HSE06_unless_they_name_another_method": ["F_O–H_i(+1) is never the lowest charge (a negative U), by at least 1.80 eV: +2 and 0 are equal at 2.99 eV from the valence band's edge.", "In HSE06, DD-r²SCAN, HISS and r²SCAN an atom moves by over 0.6 Å, so one straight vibration describes the change only roughly.", "A level that involves a strongly relaxed state can depend on the cell. "]}, "run_times": ["HSE06 relaxation and search for lower electronic states in our DFT code, 3 runs (145 atoms): 17 to 30 s each on one H100.", "HSE06 in our DFT code: both charges' relaxations, the points of both curves, and the searches for lower electronic states (145 atoms): 157 s on one H100.", "HSE06 relaxation of the perfect supercell, and band edges in the primitive cell, in our DFT code (144 atoms): 15 s on one H200.", "HSE06 electron–phonon couplings with the band edges in our DFT code (145 atoms): 110 s on one H100.", "DD-r²SCAN in our DFT code: both charges' relaxations, the points of both curves, and the searches for lower electronic states (145 atoms): 212 s on one H100.", "DD-r²SCAN relaxation of the perfect supercell, and band edges in the primitive cell, in our DFT code (144 atoms): 16 s on one H200.", "HISS in our DFT code: both charges' relaxations, the points of both curves, and the searches for lower electronic states (145 atoms): 183 s on one H100.", "HISS relaxation of the perfect supercell, and band edges in the primitive cell, in our DFT code (144 atoms): 24 s on one H200.", "r²SCAN in our DFT code: both charges' relaxations, the points of both curves, and the searches for lower electronic states (145 atoms): 761 s on 32 vCPUs (AMD EPYC 9755).", "r²SCAN relaxation of the perfect supercell, and band edges in the primitive cell, in our DFT code (144 atoms): 10 s on 32 vCPUs (AMD EPYC)."]}